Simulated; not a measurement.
{"formula": "SrLaVO4", "space_group": "Cc", "property": "refractive index and optical absorption", "method": {"name": "r²SCAN+U by independent particles, moved to HSE06's gap, without excitons, local fields, phonons or spin–orbit coupling", "program": "dft", "known_error": "We have no test on magnets, and in our tests on 54 other crystals with direct gaps over 1.2 eV, it missed the refractive index measured below the gap by 3% on average."}, "notes": ["The onsets share the error of HSE06's gap. In our tests on seven magnetic oxides of Ti or V, HSE06's gap was 0.9 to 2.2 eV wider than the measured one.", "The remaining notes are on the crystal's structure and ground state.", "In our tests on oxides, the gap in r²SCAN with a U missed measured ones by 0.5 eV on average, and was about as often too wide as too narrow.", "r²SCAN+U can choose the wrong magnetic order, or give one to a crystal that really has none.", "With a U, an order of the d orbitals can distort a crystal far more than it really does."], "caution": "Some of these results are doubtful; see the notes after them.", "structure": {"cell": {"a": 5.475, "b": 12.601, "c": 5.513, "beta": 90.89}, "sites": [["Sr", "4a", 0, 0.1049, 0], ["La", "4a", 0.0151, 0.39, 0.0158], ["V", "4a", 0.0008, 0.2491, 0.5035], ["O", "4a", 0.0077, 0.4231, 0.4748], ["O", "4a", 0.2508, 0.2523, 0.7536], ["O", "4a", 0.2547, 0.2388, 0.2572], ["O", "4a", 0.4797, 0.4132, 0.0217]], "relaxed_in": "r²SCAN+U (U = 1 eV on V)", "starting_structure": "a calculated one from the Materials Project"}, "values": {"refractive_index_at_long_wavelengths": 2.18, "electronic_permittivity": 4.77, "refractive_index_at_589_nm": 2.35, "refractive_index_at_589_nm_by_polarisation": {"along b": 2.1, "at 44° from a": 2.17, "at 45° from c": 2.78}, "birefringence_at_long_wavelengths": 0.332, "birefringence_at_589_nm": 0.675, "abbe_number": 4.3, "onset_of_direct_absorption_at_1_per_μm_eV": 2.76, "onset_above_band_gap_eV": 0.09, "onset_of_direct_absorption_at_10_per_μm_eV": 2.76, "direct_absorption_at_589_nm_per_μm": 0, "efficiency_of_an_ideal_solar_cell_0.5_μm_thick_by_direct_absorption_percent": 7.2}, "ground_state": {"method": "r²SCAN+U", "program": "dft", "energy_above_hull_meV_per_atom": 0, "magnetic_order": "antiferromagnetic"}, "notes_on_the_results": {"notes": ["Every transition is moved up by 1.51 eV, which makes the least direct gap 2.76 eV, as in HSE06. The band gap in HSE06 is 2.67 eV, and without phonons nothing is absorbed between the two.", "The transition across r²SCAN+U's least direct gap is weak: its Kane energy 2|p|²/m is 0.59 eV, as a mean over polarisations. No transition at that point up to 3.0 eV higher has a mean Kane energy of 1 eV. But absorption is strong just above that gap, so the transition across the least direct gap doesn't describe the edge.", "Some polarisation reaches 1 per μm at 2.76 eV, and at 3.96 eV all of them do, a spread of 1.19 eV. The first polarisation lies at 45° from c and the last at 45° from c, 1° apart. In between, the strongest absorption falls back to 0.42 per μm, at 3.75 eV.", "Up to 10 eV, the mean ε₂, smoothed by 0.1 eV, has peaks of 7.1 at 2.9 eV, 0.99 at 4.0 eV, 1.2 at 4.8 eV and 6.0 at 9.4 eV.", "The mean indices, the absorption, its onsets and the efficiency are from n and k averaged over the three principal polarisations, whose permittivities are the eigenvalues of the complex tensor. The electronic permittivity is the mean of those eigenvalues in the static limit, and so needn't be the mean index squared.", "Sunlight (AM1.5G) offers 4.3 mA/cm² above the band gap of 2.67 eV, of which a film 500 nm thick on a mirror, with no reflection at its front, absorbs 3.3 by direct transitions. With only the radiative loss of a perfect absorber with that gap, a film's efficiency would be 7.2%. That is as uncertain as the absorption near the edge.", "The shift exceeds the gap that it corrects, so the strength of the absorption near the edge is uncertain. Where that absorption is strong, the index is uncertain too, even at long wavelengths. In a magnet one shift for all transitions is crude, and those within an ion's own shell, which colour many such crystals, are missing. r²SCAN+U misplaces the f levels of La, so the transitions from or to them are unreliable.", "The remaining notes are on the crystal's structure and ground state.", "The crystal's relaxation began in space group Cmcm with 14 atoms in the primitive cell, and didn't keep that symmetry.", "Against the structure on which the magnetic orders were first compared, the lowest one's relaxation strains the crystal by up to 1.3% and shifts atoms by up to 0.13 Å."]}, "run_times": {"this_property": ["HSE06 single point with band energies (28 atoms, 18 k-points, bands at 9 k-points, spin-polarised): 2.4 min on 16 vCPUs (AMD EPYC).", "r²SCAN+U single point with independent-particle optics (28 atoms, 150 k-points, 287 bands, k·p interpolation between the k-points, spin-polarised): 8.6 min on 16 vCPUs (AMD EPYC).", "r²SCAN+U single point with independent-particle optics (28 atoms, 150 k-points, 1 k-point for the optics, 124 empty bands, spin-polarised): 3.3 min on 16 vCPUs (AMD EPYC).", "Together these used 3.8 vCPU-hours."]}}